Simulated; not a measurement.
{"material": "amorphous SiO₂/largely crystalline HfO₂ with an oxide layer of 50% Ac and 50% Hg", "family": "dipole layers between amorphous silica and largely crystalline hafnia", "design": {"dopant": "Hg", "codopant": "Ac", "share": 50}, "added_cations_1e14_per_cm2": {"Ac": 3.63, "Hg": 3.63}, "method": "Learned potentials made this structure. NEP89 quenched the two films, and PET-MAD relaxed them, and then, with every mass set to 25 u, melted the middle of the stack at 5000 K, held it at 3200 K for 4.5 ps, cooled it to 1400 K in 9 ps and then to 100 K, and relaxed it. r²SCAN at 500 eV (PAW, Γ point, dipole correction) then relaxed it for up to 12 steps, towards 0.12 eV/Å. Atoms tagged 0 stayed where the potentials put them, and those tagged 2 moved as one body. The undoped stacks' and crystalline oxides' values were calculated beforehand in the DFT code, with the same PAW files. A threshold shift is the vacuum step of a blank, which is the same stack with a layer of HfO₂, less this stack's.", "check_against_measurements": "This method missed its check: for six elements, differences between mean shifts were 0.32 V off, where 0.25 was allowed and predicting no change gives 0.44. That supports a large change's direction, and not its size. The other quantities are unchecked. No measured shift was compared for Ac. No measured shift was compared for Hg.", "limits": "There is no silicon channel, gate metal or fixed charge, and the layer was put at the interface by hand. The potentials have no explicit long-range electrostatics. PET-MAD's energies favour large dipoles more than r²SCAN's do, so it probably exaggerates differences between layers. The slab's free faces can set its gap. The melt's height is fixed by an assumed volume for each oxide, which the added thickness mostly repeats.", "note": "This is one small glass. Its step scatters from glass to glass by 0.6 to 1.2 V, depending on the layer, so only the mean of many is a prediction. A state's shares are as the DFT code divides it among the atoms, and another division would give other shares.", "zero_of_the_shifts": "The blank only adds HfO₂ to HfO₂, which should shift nothing, yet its vacuum step lies 0.26 ± 0.05 V from that of the stack with no layer, for an unknown cause. So the zero of these shifts is unsure by about that much, and those from the blank were mostly more negative than the measured ones.", "left_out_of_the_mean_because": "the gap was under 0.2 eV", "r2SCAN": {"vacuum_step_hafnia_less_silica_eV": 0.812, "slab_gap_eV": 0.083, "highest_filled_state_shares": {"Si": 0.0, "O": 0.96, "Hf": 0.04, "Ac": 0.0, "Hg": 0.0}, "lowest_empty_state_shares": {"Si": 0.03, "O": 0.45, "Hf": 0.01, "Ac": 0.01, "Hg": 0.5}, "threshold_shift_V": -1.774, "largest_force_left_eV_per_angstrom": 2.715, "dopants": {"Ac": {"effective_coordination_number": 5.92, "oxygen_bond_angstrom": 2.541, "share_of_its_oxygens_on_Si": 0.54, "share_of_its_oxygens_on_Hf": 0.58}, "Hg": {"effective_coordination_number": 2.22, "oxygen_bond_angstrom": 2.058, "share_of_its_oxygens_on_Si": 0.67, "share_of_its_oxygens_on_Hf": 0.33}}, "Si_O_Si_bridges": 38, "oxygens_on_one_Si": 20, "O_O_bonds": 0}, "structure_from_the_learned_potentials": {"cell_angstrom": [10.5, 10.5, 29.0], "elements": "Si O Si O O Si Si O Si O O O O Si O Si O O O O Si O Si O O Si Si Si O O O O Si O O Si O O O Si O O O Si O Si O O O O O O O Si Si O O O O O O O Si Si Si O Si O O Si O O Hf Hf Hf Hf Hf O O O Hf Hf O Hf Hf O O O O O O Hf O O O O O O Hf Hf O Hf O O O O O O Hf O O O Hf O Hf O Hf Hf O O O O O Hf O Hf O O O O O Hf Hf O Hf Hf O O O O O O O O Ac O O Ac Hg O O Ac O Hg O O Ac O Hg O Hg O", "tags": "111100101001000000000101111000010101001010100010101100110001111111110011222122222111221121121212111112121112121222121121221212121221122121112122111111111111111111", "positions_angstrom": [[6.964, 4.727, 8.874], [0.304, 1.003, 15.885], [10.263, 9.856, 12.577], [9.936, 9.223, 14.104], [0.617, 8.298, 5.541], [5.634, 7.336, 8.222], [3.414, 2.937, 12.798], [6.863, 6.361, 8.671], [9.609, 7.58, 14.068], [8.092, 10.269, 7.617], [0.619, 5.64, 5.677], [5.161, 8.091, 9.557], [3.835, 1.949, 5.051], [0.667, 4.243, 6.507], [4.625, 6.351, 7.396], [8.202, 0.136, 6.023], [4.425, 3.103, 7.292], [7.179, 9.641, 5.211], [0.771, 4.534, 8.105], [8.822, 2.155, 8.251], [4.677, 1.736, 8.131], [5.488, 4.319, 9.453], [8.435, 2.931, 6.885], [1.395, 8.247, 9.944], [4.11, 2.275, 14.094], [4.28, 4.656, 10.477], [2.54, 1.578, 10.283], [1.352, 7.004, 6.137], [7.817, 1.752, 5.9], [5.42, 7.312, 5.049], [9.778, 3.491, 6.185], [0.308, 4.686, 10.742], [3.579, 0.453, 5.694], [8.712, 4.551, 13.004], [2.006, 3.444, 6.074], [4.806, 7.686, 11.099], [9.753, 10.49, 5.542], [1.272, 7.04, 7.77], [6.665, 9.748, 17.887], [5.799, 8.831, 5.616], [6.046, 7.788, 12.096], [2.869, 7.014, 5.588], [2.311, 0.03, 10.04], [7.788, 0.97, 8.666], [6.238, 1.427, 8.455], [0.658, 9.84, 6.039], [8.03, 4.505, 10.032], [2.009, 0.063, 5.484], [1.269, 2.471, 9.764], [0.725, 9.852, 7.648], [7.989, 0.873, 10.253], [3.559, 8.636, 11.513], [3.978, 0.544, 7.272], [3.627, 3.347, 5.896], [7.538, 9.164, 16.665], [9.552, 7.922, 8.906], [5.976, 8.555, 7.209], [4.214, 4.76, 5.298], [7.401, 4.099, 7.408], [9.63, 3.767, 15.491], [10.056, 6.84, 15.388], [3.93, 1.928, 9.547], [8.389, 3.826, 14.406], [1.275, 4.143, 9.592], [2.156, 9.219, 10.963], [4.408, 3.756, 11.822], [0.535, 8.333, 8.544], [6.977, 7.696, 16.218], [4.566, 9.791, 5.133], [4.319, 6.324, 5.793], [1.344, 9.582, 12.299], [2.844, 4.506, 9.756], [6.888, 4.423, 22.419], [9.476, 2.67, 23.517], [4.225, 9.672, 23.51], [8.465, 3.522, 17.21], [9.478, 9.67, 23.515], [8.329, 0.923, 23.943], [5.479, 6.171, 21.934], [2.757, 6.172, 22.13], [1.642, 4.423, 22.421], [5.784, 9.745, 19.646], [3.309, 0.539, 16.486], [6.234, 7.621, 14.363], [9.475, 6.169, 23.517], [5.519, 4.426, 23.894], [6.658, 7.988, 20.254], [10.446, 7.044, 12.745], [0.269, 7.925, 23.883], [0.989, 9.772, 18.276], [9.127, 8.994, 17.008], [1.642, 7.923, 22.414], [5.694, 6.127, 18.24], [8.327, 4.423, 23.945], [1.584, 7.985, 20.364], [0.268, 4.418, 23.891], [6.48, 3.384, 17.827], [1.888, 0.856, 20.363], [9.886, 7.039, 17.396], [9.066, 0.739, 14.944], [4.317, 1.294, 19.236], [6.891, 7.918, 22.415], [9.218, 7.546, 19.346], [2.754, 2.675, 22.134], [6.663, 0.986, 20.296], [1.195, 6.564, 17.782], [1.75, 2.004, 18.13], [0.23, 2.665, 21.935], [2.53, 2.712, 19.861], [8.009, 6.169, 22.124], [4.031, 9.026, 18.99], [5.476, 2.681, 21.934], [6.892, 0.923, 22.416], [2.754, 9.674, 22.122], [10.414, 9.099, 19.888], [5.518, 0.924, 23.882], [5.802, 2.764, 19.656], [2.876, 0.048, 18.344], [8.328, 7.916, 23.943], [5.23, 6.049, 14.875], [8.004, 2.674, 22.129], [3.078, 7.926, 23.941], [3.744, 4.322, 16.706], [4.225, 2.674, 23.52], [8.506, 5.56, 17.834], [1.639, 0.922, 22.416], [8.093, 7.373, 13.585], [3.078, 0.921, 23.941], [4.572, 8.759, 14.537], [0.227, 9.674, 21.93], [5.519, 7.923, 23.886], [5.541, 4.957, 16.601], [10.186, 1.063, 17.955], [3.078, 4.426, 23.951], [4.227, 6.173, 23.519], [7.32, 6.248, 19.406], [5.478, 9.668, 21.927], [9.826, 2.96, 18.45], [9.363, 0.207, 19.508], [6.973, 4.467, 20.274], [0.234, 6.168, 21.937], [4.166, 3.875, 19.648], [0.268, 0.918, 23.889], [8.001, 9.67, 22.133], [9.185, 2.787, 11.402], [1.696, 4.433, 20.297], [2.714, 1.8, 11.869], [8.709, 7.008, 10.923], [6.301, 0.34, 11.993], [8.107, 2.26, 13.952], [7.195, 4.278, 15.441], [2.209, 2.636, 15.885], [9.291, 9.201, 11.521], [2.953, 7.216, 14.41], [2.2, 3.759, 13.492], [8.484, 1.484, 16.782], [2.96, 6.338, 19.304], [7.435, 9.995, 15.232], [4.556, 0.262, 14.316], [4.291, 6.162, 11.024], [1.241, 5.526, 13.163], [10.014, 0.914, 12.923]]}, "structure_after_r2SCAN": {"cell_angstrom": [10.5, 10.5, 29.0], "elements": "Si O Si O O Si Si O Si O O O O Si O Si O O O O Si O Si O O Si Si Si O O O O Si O O Si O O O Si O O O Si O Si O O O O O O O Si Si O O O O O O O Si Si Si O Si O O Si O O Hf Hf Hf Hf Hf O O O Hf Hf O Hf Hf O O O O O O Hf O O O O O O Hf Hf O Hf O O O O O O Hf O O O Hf O Hf O Hf Hf O O O O O Hf O Hf O O O O O Hf Hf O Hf Hf O O O O O O O O Ac O O Ac Hg O O Ac O Hg O O Ac O Hg O Hg O", "tags": "111100101001000000000101111000010101001010100010101100110001111111110011222122222111221121121212111112121112121222121121221212121221122121112122111111111111111111", "positions_angstrom": [[6.949, 4.738, 8.86], [0.526, 1.105, 15.761], [10.304, 9.861, 12.633], [10.0, 9.202, 14.096], [0.617, 8.298, 5.541], [5.634, 7.336, 8.222], [3.556, 2.94, 12.8], [6.863, 6.361, 8.671], [9.65, 7.565, 14.085], [8.092, 10.269, 7.617], [0.619, 5.64, 5.677], [5.082, 8.104, 9.522], [3.835, 1.949, 5.051], [0.667, 4.243, 6.507], [4.625, 6.351, 7.396], [8.202, 0.136, 6.023], [4.425, 3.103, 7.292], [7.179, 9.641, 5.211], [0.771, 4.534, 8.105], [8.822, 2.155, 8.251], [4.677, 1.736, 8.131], [5.469, 4.306, 9.382], [8.435, 2.931, 6.885], [1.263, 8.287, 9.955], [4.418, 2.309, 14.004], [4.352, 4.675, 10.486], [2.582, 1.594, 10.323], [1.352, 7.004, 6.137], [7.817, 1.752, 5.9], [5.42, 7.312, 5.049], [9.778, 3.491, 6.185], [0.288, 4.697, 10.68], [3.579, 0.453, 5.694], [8.822, 4.714, 12.902], [2.006, 3.444, 6.074], [4.802, 7.731, 11.079], [9.753, 10.49, 5.542], [1.272, 7.04, 7.77], [6.91, 9.909, 17.841], [5.799, 8.831, 5.616], [6.025, 8.115, 12.075], [2.869, 7.014, 5.588], [2.374, 0.04, 10.058], [7.788, 0.97, 8.666], [6.238, 1.427, 8.455], [0.658, 9.84, 6.039], [8.005, 4.509, 10.03], [2.009, 0.063, 5.484], [1.343, 2.508, 9.777], [0.725, 9.852, 7.648], [8.023, 0.799, 10.248], [3.436, 8.486, 11.466], [3.978, 0.544, 7.272], [3.627, 3.347, 5.896], [7.724, 9.325, 16.603], [9.52, 7.866, 8.84], [5.976, 8.555, 7.209], [4.214, 4.76, 5.298], [7.401, 4.099, 7.408], [9.869, 3.945, 15.344], [10.048, 6.838, 15.424], [3.944, 1.953, 9.547], [8.555, 4.039, 14.356], [1.32, 4.17, 9.585], [2.102, 9.221, 10.946], [4.517, 3.7, 11.755], [0.49, 8.333, 8.505], [7.139, 7.865, 16.169], [4.566, 9.791, 5.133], [4.319, 6.324, 5.793], [1.361, 9.672, 12.295], [2.855, 4.664, 9.86], [7.243, 4.568, 22.382], [9.83, 2.815, 23.481], [4.58, 9.817, 23.473], [8.869, 3.784, 17.17], [9.832, 9.815, 23.478], [8.684, 1.068, 23.906], [5.834, 6.316, 21.898], [3.112, 6.317, 22.093], [1.996, 4.568, 22.385], [6.091, 9.895, 19.662], [3.588, 0.53, 16.549], [6.307, 7.666, 14.443], [9.83, 6.314, 23.48], [5.874, 4.571, 23.857], [7.069, 8.143, 20.198], [10.592, 6.988, 12.84], [0.624, 8.07, 23.847], [1.23, 9.882, 18.189], [9.332, 9.189, 16.877], [1.997, 8.068, 22.377], [6.117, 6.243, 18.316], [8.682, 4.568, 23.909], [1.919, 8.136, 20.281], [0.623, 4.563, 23.854], [6.878, 3.509, 17.811], [2.186, 0.924, 20.287], [10.328, 7.378, 17.407], [9.211, 0.925, 14.987], [4.678, 1.327, 19.266], [7.246, 8.063, 22.378], [9.687, 7.739, 19.297], [3.109, 2.82, 22.097], [7.043, 1.109, 20.252], [1.843, 6.899, 17.361], [2.048, 2.109, 18.123], [0.585, 2.81, 21.899], [2.877, 2.833, 19.845], [8.364, 6.314, 22.087], [4.367, 9.071, 19.004], [5.831, 2.826, 21.897], [7.247, 1.068, 22.379], [3.109, 9.818, 22.085], [10.79, 9.345, 19.936], [5.873, 1.069, 23.846], [6.174, 2.862, 19.702], [3.175, 0.088, 18.446], [8.683, 8.061, 23.906], [5.076, 6.255, 15.157], [8.359, 2.82, 22.092], [3.433, 8.072, 23.904], [4.032, 4.392, 16.864], [4.58, 2.819, 23.483], [8.963, 5.834, 17.792], [1.994, 1.068, 22.379], [8.144, 7.419, 13.511], [3.433, 1.066, 23.904], [4.756, 8.864, 14.532], [0.582, 9.819, 21.893], [5.874, 8.068, 23.85], [5.87, 4.982, 16.817], [10.472, 1.195, 17.915], [3.433, 4.571, 23.914], [4.582, 6.318, 23.483], [7.806, 6.403, 19.479], [5.832, 9.814, 21.89], [10.214, 3.15, 18.327], [9.659, 0.381, 19.436], [7.36, 4.585, 20.222], [0.589, 6.313, 21.9], [4.523, 3.936, 19.559], [0.623, 1.063, 23.853], [8.356, 9.815, 22.096], [9.157, 2.806, 11.423], [2.085, 4.571, 20.234], [2.759, 1.844, 11.907], [8.958, 6.767, 10.885], [7.124, -0.688, 11.769], [8.261, 2.465, 13.93], [7.424, 4.632, 15.386], [2.529, 2.562, 15.93], [9.394, 9.16, 11.51], [3.323, 6.66, 15.94], [2.425, 3.805, 13.567], [8.742, 1.718, 16.752], [3.483, 6.462, 19.6], [7.586, 10.159, 15.155], [4.714, 0.316, 14.397], [4.64, 6.124, 11.146], [1.301, 5.427, 13.161], [9.899, 0.899, 12.856]]}, "run_times": ["melt and quench of 2 cells with the learned potential PET-MAD, 64 runs (162 atoms): 2,187 to 12,971 s each on 4 vCPUs (AMD EPYC, Intel Xeon).", "r²SCAN relaxation, 117 runs (162 atoms): 395 to 4,771 s each on 16 vCPUs (AMD EPYC, Intel Xeon).", "HSE06 single point (162 atoms): 1,364 s on 16 vCPUs (AMD EPYC)."]}